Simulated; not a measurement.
{"formula": "MnTaTe4", "space_group": "P2/m", "property": "relaxed structure and formation energy", "method": {"name": "r²SCAN+rVV10", "program": "dft", "known_error": "On layered crystals in our tests, it missed measured formation enthalpies by 0.08 eV per atom and volumes by 1.9% on average. Its competing phases and elements may have used any of our builds. Put on one zero, their energies agreed within 0.13 meV per atom in nine of ten, but about one magnetic run in fifty ended in another state."}, "notes": ["A learned potential took the relaxation's first steps, and DFT finished it. No distortion of lower symmetry was looked for, except any that an order of spins or orbitals brings, so the crystal may be unstable against one.", "The values with spin–orbit coupling rest on a further run, with no atom moved and the spins started along c. All the others leave it out.", "The hull is built from a list of measured and predicted phases of these elements, in the same method. Most of those were relaxed by a learned potential and then loosely by DFT, which in a few left the potential's cell as it was.", "In our tests the cohesive energies of 22 transition metals missed by 0.4 eV per atom on average, and a compound carries its elements' errors in proportion.", "The states at the Fermi level are averaged over about 0.1 eV.", "A label such as Te1 counts that element's sites, in the structure's order.", "The formation energy is relative to antiferromagnetic δ-Mn (lower in r²SCAN+rVV10 than its usual form), bcc Ta and trigonal Te.", "Our list of phases has no other structure of this formula, so none was compared.", "r²SCAN+rVV10 can give a metal moments that are too large, or that the real one lacks, and can choose the wrong order."], "values": {"formation_energy_eV_per_atom": -0.378, "energy_above_hull_meV_per_atom": 43, "cohesive_energy_eV_per_atom": 4.01, "band_gap_eV": 0.0, "states_at_fermi_level_per_eV_per_atom": 0.38, "unenhanced_sommerfeld_coefficient_mJ_per_K2_per_mol_of_atoms": 0.89, "density_g_per_cm3": 7.39, "volume_Å3_per_atom": 27.94, "magnetic_order": "ferromagnetic", "kind_of_order_is_decided_in_this_method": true, "net_moment_μB_per_formula_unit": 4.0, "formation_energy_with_spin_orbit_eV_per_atom": -0.379, "band_gap_with_spin_orbit_eV": 0.0, "states_at_fermi_level_with_spin_orbit_per_eV_per_atom": 0.38, "dimensions_of_bonding": 2, "is_polar": false, "nearest_neighbours_Å": {"Mn–Te": 2.73, "Ta–Te": 2.78}, "neighbours": {"Mn": "6 Te (4 at 2.73 and 2 at 2.84 Å) [MnTe₆ octahedron]", "Ta": "6 Te (2 at 2.78 and 4 at 2.79 Å) [TaTe₆ octahedron, angles 86 to 94°]", "Te1": "2 Ta at 2.79 Å and 1 Mn at 2.84 Å", "Te2": "2 Mn at 2.73 Å and 1 Ta at 2.78 Å"}, "shortest_distances_of_other_pairs_Å": {"Mn–Mn": 3.8, "Ta–Ta": 3.8, "Mn–Ta": 3.89}, "lowest_mixture_of_other_formulas": [{"formula": "TaTe4", "space_group": "P4/ncc", "share_of_atoms": 0.417, "formation_energy_eV_per_atom": -0.297, "structure_is_from": "the Materials Project"}, {"formula": "MnTe", "space_group": "P4/nmm", "share_of_atoms": 0.333, "formation_energy_eV_per_atom": -0.568, "structure_is_from": "our own calculations"}, {"formula": "TaTe2", "space_group": "C2/m", "share_of_atoms": 0.25, "formation_energy_eV_per_atom": -0.428, "structure_is_from": "the Materials Project"}], "energy_above_that_mixture_meV_per_atom": 43}, "structure": {"cell": {"a": 6.797, "b": 3.797, "c": 6.497, "beta": 90.47}, "sites": [["Mn", "1a", 0, 0, 0], ["Ta", "1e", 0.5, 0.5, 0], ["Te", "2m", 0.3364, 0, 0.2622], ["Te", "2n", 0.1648, 0.5, 0.7531]], "relaxed_in": "r²SCAN+rVV10", "before_relaxation": {"source": "a calculated one from the Alexandria database", "space_group": "P2/m", "cell": {"a": 6.559, "b": 3.765, "c": 7.141, "beta": 90.21}, "sites": [["Mn", "1a", 0, 0, 0], ["Ta", "1e", 0.5, 0.5, 0], ["Te", "2m", 0.3245, 0, 0.2428], ["Te", "2n", 0.1612, 0.5, 0.7655]]}}, "notes_on_the_results": {"notes": ["Through its 6 Te, Mn shares edges with 2 Mn and 4 Ta. Through its 6 Te, Ta shares edges with 4 Mn and 2 Ta.", "The strongest bonds, judged by their lengths, form layers, and the shortest contact between those is Te–Te at 3.79 Å.", "The MnTe in the mixture lies 12 meV per atom below its usual form, which is in space group P6_3/mmc (COD 1537607)."]}, "run_times": {"relaxation_and_ground_state": ["The learned potential PET-OMat, first guess at the structure, which DFT may not use (6 atoms): 7 s on 4 vCPUs (AMD EPYC).", "r²SCAN+rVV10 single point (6 atoms, 60 k-points, spin-polarised): 15 s on 4 vCPUs (Intel Xeon).", "r²SCAN+rVV10 single point, 20 runs (spin-polarised, light settings): from 4 s (6 atoms, 240 k-points) to 33 s (24 atoms, 70 k-points) on 16 vCPUs, summing to 4.0 min.", "r²SCAN+rVV10 relaxation, 6 runs (spin-polarised): from 9 s (6 atoms, 216 k-points, 2 steps) to 2.7 min (24 atoms, 128 k-points, 6 steps) on 16 vCPUs, summing to 5.1 min.", "r²SCAN+rVV10 single point with band energies (6 atoms, 512 k-points, bands at 361 k-points, spin-polarised): 12 s on 16 vCPUs (AMD EPYC).", "r²SCAN+rVV10 single point with density of states (6 atoms, 108 k-points, 864-point k-mesh for the density of states, spin-polarised): 6 s on 16 vCPUs (AMD EPYC).", "r²SCAN+rVV10+SOC single point with density of states (6 atoms, 108 k-points, 864-point k-mesh for the density of states): 29 s on 16 vCPUs (Intel Xeon).", "Together these used 2.6 vCPU-hours."]}}